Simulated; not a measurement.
{"material": "ZrSi₂ on InAlP₂(001)", "family": "semiconductors under one contact", "design": {"semiconductor": "InAlP2", "face": "(001)", "contact": "ZrSi2"}, "name": "ZrSi₂ on InAlP₂(001)", "semiconductor": "InAlP2", "semiconductor_face": "(001)", "contact": "ZrSi2", "contact_structure": "C49", "contact_space_group": "Cmcm", "spin": "none, so any magnetic order is left out", "terminating_element": null, "segregated_element": null, "method": "Periodic cells of alternating semiconductor and contact, each with two interfaces and its own orientation of the contact, which takes the strain. The learned potential PET-MAD chose each cell's endings and arrangement. Our DFT code then relaxed all but the semiconductor's middle in r²SCAN (PAW, 480 eV). A barrier joins r²SCAN's Fermi level to the bulk's HSE06 band edges through the electrostatic potential in that middle, with spin–orbit coupling in the valence edge. It and the interface energy are means of the cell's two interfaces. The interface energy is against the bulk semiconductor and the strained contact, whose strain energy is the learned potential's, at the chemical potentials given, which are in the middle of any range that is left free, and against the pure element for any added atoms. That with no reservoir has each cell at the potentials that favour it least, of those that the two crystals allow with the difference between the two mixed elements held as given. A relaxation has settled once its forces are under 0.12 eV/Å and the next step promises under 0.03 eV, or once they are under 0.35 eV/Å and two steps have gained under 0.03 eV.", "check_against_measurements": {"summary": "The calculated electron barriers were compared with 84 published values, for cleanly laid metals and a few silicides on 16 semiconductors, and their difference between two semiconductors under one contact was 0.42 eV off (root mean square), or 0.38 eV without two partly finished cases. Diamond, SiC, GaN and ZnO were then set aside, as their barriers had been 0.6 to 1.2 eV off in separate checks of changing the contact, and on the other eleven it was 0.30 eV off, against 0.58 eV for predicting none, with barriers that were 0.16 eV too low on average, and nearly 0.4 eV on ZnS, ZnTe and CdTe. The difference between two contacts on one III–V crystal was worse than predicting none, and so was that between two nitrides or other such compounds on Si or Ge. On Ge, counting a later comparison, six of the seven contacts that were calculated under 0.35 eV measure 0.49 to 0.60. The ordered alloys, InAs, GaSb, AlSb, AlP, BP, BAs, BeTe, CdSe, the polar faces of CdS, compound contacts on any of these but Si and Ge, hole barriers, interface energies and the effect of changing the face are unchecked.", "properties": {"electron barrier": {"bar": "missed, with an error in a change of 0.42 eV, against a bar of 0.40 and 1.50 for predicting no change, once two partly finished cases are counted", "least_change_taken_as_resolved": "0.45 eV"}}, "failed": {"a barrier's change between two contacts on one III–V crystal": "an error in a change of 0.22 eV, against a bar of 0.40 and 0.17 for predicting no change", "a barrier's change between two nitrides or other such compounds on Si or Ge": "an error in a change of 0.36 eV, against a bar of 0.40 and 0.26 for predicting no change"}}, "notes": ["every interface is clean and at 0 K; the search lets the outer 3 to 4 Å of each crystal mix, which for a reactive metal can take up most or all of the contact, as that may be only 11 Å thick", "the search is short and can miss the lowest arrangement, and the barriers have no image lowering or band bending", "the k-mesh is shifted to leave out the zone's centre, so states at a band's very edge aren't sampled; a negative barrier means that the Fermi level lies in the band, and its size is rough", "VASP supplied the band edges' small steps from the k-mesh to the true extrema, and the spin–orbit shift", "the two mixed elements' chemical potentials differ as the energies of formation of InP and AlP do, or as nearly as the contact allows", "InAlP₂ is an ordered crystal, which stands for the alloy with equal parts"], "caution": "Some of these results are doubtful; see the notes after them.", "electron_barrier_eV": 1.17, "hole_barrier_eV": 1.07, "hse06_band_gap_eV": 2.23, "interface_energy_J_per_m2": -0.45, "interface_energy_with_no_reservoir_J_per_m2": 0.44, "values_are": "means over the cells", "cells_without_a_result": 0, "barrier_standard_error_eV": 0.14, "barrier_standard_error_is": "from the 0.14 eV by which such a contact's cells usually scatter", "chemical_potentials_against_the_elements_eV": {"In": -0.36, "Al": -1.1, "P": -0.36, "Zr": -0.99, "Si": -0.5}, "cells": [{"contact_face": "(010)", "contact_strains_percent": [-2.1, -2.7], "area_angstrom2": 64.4, "formula": "Al16In16P38Si30Zr20", "electron_barrier_eV": 1.17, "hole_barrier_eV": 1.07, "interface_energy_J_per_m2": -0.45, "k_mesh": [4, 4, 1], "largest_force_eV_per_angstrom": 0.026, "relaxation_settled": true, "thickest_mixed_layer_angstrom": 0.0, "contact_atoms": 50, "contact_atoms_over_3.6_angstrom_from_the_semiconductors": 20, "structure_from_the_learned_potential": {"lattice_angstrom": [[8.024, 0.0, 0.0], [0.0, 8.024, 0.0], [0.793, 2.383, 37.774]], "species": ["Si", "Si", "Si", "Si", "Si", "Si", "Si", "Si", "Si", "Si", "Zr", "Zr", "Zr", "Zr", "Zr", "P", "P", "P", "P", "P", "In", "In", "In", "In", "P", "P", "P", "P", "Al", "Al", "Al", "Al", "P", "P", "P", "P", "In", "In", "In", "In", "P", "P", "P", "P", "Al", "Al", "Al", "Al", "P", "P", "P", "P", "In", "In", "In", "In", "P", "P", "P", "P", "Al", "Al", "Al", "Al", "P", "P", "P", "P", "In", "In", "In", "In", "P", "P", "P", "P", "Al", "Al", "Al", "Al", "P", "P", "P", "P", "P", "Zr", "Zr", "Zr", "Zr", "Zr", "Si", "Si", "Si", "Si", "Si", "Si", "Si", "Si", "Si", "Si", "Zr", "Zr", "Zr", "Zr", "Zr", "Si", "Si", "Si", "Si", "Si", "Si", "Si", "Si", "Si", "Si", "Zr", "Zr", "Zr", "Zr", "Zr"], "cartesian_positions_angstrom": [[2.015, 8.032, -15.089], [3.623, 4.818, -15.076], [0.406, 3.222, -15.075], [4.429, 7.239, -15.073], [7.624, 0.804, -15.073], [1.219, 5.62, -15.074], [2.81, 2.422, -15.073], [6.027, 4.021, -15.07], [6.837, 6.429, -15.066], [5.217, 1.611, -15.066], [2.837, 6.433, -12.916], [1.194, 1.605, -12.914], [7.64, 4.831, -12.891], [4.418, 3.206, -12.89], [6.029, 8.029, -12.837], [5.252, 5.596, -12.006], [6.803, 2.444, -12.006], [3.538, 0.81, -11.992], [0.496, 7.227, -11.989], [2.017, 4.019, -11.764], [1.824, 6.001, -9.917], [2.192, 2.034, -9.92], [5.891, 6.591, -9.752], [6.147, 1.455, -9.756], [3.86, 6.096, -8.302], [0.155, 1.94, -8.301], [7.916, 5.952, -8.289], [4.123, 2.085, -8.291], [4.018, 4.084, -7.009], [8.022, 3.953, -7.009], [3.973, 0.059, -6.989], [0.045, 7.978, -6.988], [6.021, 0.0, -5.72], [6.02, 4.012, -5.703], [2.009, 0.0, -5.658], [2.009, 4.012, -5.703], [6.018, 6.018, -4.14], [6.018, 2.006, -4.14], [2.006, 6.018, -4.14], [2.006, 2.006, -4.14], [0.0, 6.018, -2.588], [0.0, 2.006, -2.588], [4.012, 6.018, -2.588], [4.012, 2.006, -2.588], [0.0, 0.0, -1.294], [8.024, 4.012, -1.294], [4.012, 8.024, -1.294], [4.012, 4.012, -1.294], [6.018, 0.0, 0.0], [6.018, 4.012, 0.0], [2.006, 0.0, 0.0], [2.006, 4.012, 0.0], [6.018, 6.018, 1.552], [6.018, 2.006, 1.552], [2.006, 6.018, 1.552], [2.006, 2.006, 1.552], [0.0, 6.018, 3.104], [0.0, 2.006, 3.104], [4.012, 6.018, 3.104], [4.012, 2.006, 3.104], [0.0, 0.0, 4.398], [8.024, 4.012, 4.398], [4.012, 8.024, 4.398], [4.012, 4.012, 4.398], [6.018, -0.007, 5.691], [6.018, 4.004, 5.721], [2.006, -0.007, 5.719], [2.006, 4.006, 5.644], [2.127, 2.052, 7.236], [1.88, 5.959, 7.238], [5.841, 6.028, 7.279], [6.189, 1.981, 7.284], [4.151, 1.672, 8.767], [7.876, 6.328, 8.768], [3.829, 5.676, 8.857], [0.184, 2.324, 8.86], [3.376, 7.738, 10.024], [0.642, 0.258, 10.024], [4.117, 3.568, 10.15], [7.917, 4.431, 10.151], [6.016, 3.995, 11.665], [1.19, 5.482, 11.959], [2.823, 2.509, 11.962], [7.598, 0.744, 12.056], [4.434, 7.247, 12.061], [2.004, 8.008, 12.853], [6.822, 6.388, 12.924], [5.212, 1.603, 12.925], [3.594, 4.832, 12.968], [0.416, 3.157, 12.969], [0.399, 7.192, 15.096], [3.61, 0.796, 15.096], [7.616, 4.788, 15.102], [4.419, 3.202, 15.103], [6.017, 8.007, 15.104], [5.218, 5.602, 15.11], [6.816, 2.386, 15.111], [2.796, 6.412, 15.109], [1.215, 1.578, 15.11], [2.005, 3.994, 15.124], [4.411, 7.208, 17.279], [7.624, 0.778, 17.28], [6.017, 3.994, 17.29], [2.811, 2.386, 17.288], [1.2, 5.601, 17.288], [5.216, 1.585, 18.132], [0.401, 3.189, 18.127], [6.816, 6.402, 18.132], [3.608, 4.8, 18.129], [2.005, 8.006, 18.138], [3.612, 0.789, 19.679], [6.82, 2.392, 19.673], [5.212, 5.605, 19.675], [2.002, 3.997, 19.673], [0.397, 7.206, 19.677], [4.414, 3.197, 20.526], [7.618, 4.798, 20.53], [6.019, 8.01, 20.531], [2.806, 6.404, 20.523], [1.201, 1.589, 20.526]]}, "structure_relaxed_in_r2scan": {"lattice_angstrom": [[8.024, 0.0, 0.0], [0.0, 8.024, 0.0], [0.793, 2.386, 37.792]], "species": ["Si", "Si", "Si", "Si", "Si", "Si", "Si", "Si", "Si", "Si", "Zr", "Zr", "Zr", "Zr", "Zr", "P", "P", "P", "P", "P", "In", "In", "In", "In", "P", "P", "P", "P", "Al", "Al", "Al", "Al", "P", "P", "P", "P", "In", "In", "In", "In", "P", "P", "P", "P", "Al", "Al", "Al", "Al", "P", "P", "P", "P", "In", "In", "In", "In", "P", "P", "P", "P", "Al", "Al", "Al", "Al", "P", "P", "P", "P", "In", "In", "In", "In", "P", "P", "P", "P", "Al", "Al", "Al", "Al", "P", "P", "P", "P", "P", "Zr", "Zr", "Zr", "Zr", "Zr", "Si", "Si", "Si", "Si", "Si", "Si", "Si", "Si", "Si", "Si", "Zr", "Zr", "Zr", "Zr", "Zr", "Si", "Si", "Si", "Si", "Si", "Si", "Si", "Si", "Si", "Si", "Zr", "Zr", "Zr", "Zr", "Zr"], "cartesian_positions_angstrom": [[2.015, 8.029, -15.08], [3.622, 4.818, -15.074], [0.407, 3.217, -15.073], [4.433, 7.234, -15.062], [7.62, 0.801, -15.062], [1.22, 5.614, -15.07], [2.81, 2.421, -15.07], [6.027, 4.017, -15.072], [6.832, 6.424, -15.061], [5.221, 1.611, -15.061], [2.836, 6.439, -12.919], [1.194, 1.594, -12.918], [7.638, 4.817, -12.888], [4.415, 3.217, -12.888], [6.026, 8.03, -12.831], [5.266, 5.602, -12.019], [6.786, 2.432, -12.017], [3.524, 0.822, -11.971], [0.506, 7.212, -11.969], [2.014, 4.017, -11.753], [1.803, 5.984, -9.907], [2.214, 2.043, -9.908], [5.889, 6.576, -9.76], [6.152, 1.455, -9.761], [3.851, 6.102, -8.315], [0.166, 1.926, -8.314], [7.903, 5.944, -8.289], [4.137, 2.084, -8.289], [4.018, 4.086, -7.011], [8.021, 3.941, -7.01], [3.971, 0.058, -6.99], [0.045, 7.97, -6.99], [6.019, 0.001, -5.721], [6.019, 4.012, -5.699], [2.008, 0.001, -5.658], [2.007, 4.013, -5.702], [6.018, 6.018, -4.14], [6.018, 2.006, -4.14], [2.006, 6.018, -4.14], [2.006, 2.006, -4.14], [0.0, 6.018, -2.588], [0.0, 2.006, -2.588], [4.012, 6.018, -2.588], [4.012, 2.006, -2.588], [0.0, 0.0, -1.294], [8.024, 4.012, -1.294], [4.012, 8.024, -1.294], [4.012, 4.012, -1.294], [6.018, 0.0, 0.0], [6.018, 4.012, 0.0], [2.006, 0.0, 0.0], [2.006, 4.012, 0.0], [6.018, 6.018, 1.552], [6.018, 2.006, 1.552], [2.006, 6.018, 1.552], [2.006, 2.006, 1.552], [0.0, 6.018, 3.104], [0.0, 2.006, 3.104], [4.012, 6.018, 3.104], [4.012, 2.006, 3.104], [0.0, 0.0, 4.398], [8.024, 4.012, 4.398], [4.012, 8.024, 4.398], [4.012, 4.012, 4.398], [6.018, -0.004, 5.7], [6.018, 4.007, 5.732], [2.006, -0.005, 5.734], [2.006, 4.008, 5.648], [2.125, 2.06, 7.235], [1.885, 5.953, 7.236], [5.843, 6.031, 7.278], [6.191, 1.983, 7.278], [4.151, 1.684, 8.761], [7.883, 6.321, 8.762], [3.832, 5.676, 8.858], [0.178, 2.329, 8.859], [3.395, 7.745, 10.011], [0.617, 0.259, 10.01], [4.113, 3.569, 10.143], [7.922, 4.433, 10.143], [6.017, 3.998, 11.65], [1.162, 5.484, 11.979], [2.849, 2.512, 11.978], [7.616, 0.733, 12.059], [4.42, 7.263, 12.059], [2.006, 8.009, 12.874], [6.803, 6.402, 12.924], [5.232, 1.594, 12.924], [3.581, 4.838, 12.974], [0.431, 3.157, 12.974], [0.396, 7.199, 15.102], [3.616, 0.794, 15.103], [7.612, 4.789, 15.1], [4.423, 3.205, 15.1], [6.018, 8.009, 15.105], [5.216, 5.604, 15.114], [6.818, 2.391, 15.115], [2.796, 6.417, 15.104], [1.216, 1.577, 15.105], [2.005, 3.997, 15.126], [4.411, 7.21, 17.286], [7.625, 0.783, 17.284], [6.016, 3.997, 17.291], [2.811, 2.386, 17.286], [1.201, 5.608, 17.284], [5.218, 1.588, 18.159], [0.403, 3.194, 18.154], [6.817, 6.405, 18.161], [3.61, 4.799, 18.156], [2.005, 8.009, 18.166], [3.613, 0.787, 19.68], [6.822, 2.392, 19.671], [5.213, 5.603, 19.676], [2.005, 3.996, 19.675], [0.4, 7.204, 19.679], [4.416, 3.194, 20.543], [7.617, 4.797, 20.54], [6.022, 8.008, 20.542], [2.808, 6.402, 20.534], [1.201, 1.59, 20.544]]}}], "notes_on_the_results": {"notes": ["in cell 1 the two interfaces together are rich in the semiconductor's anions, as the search could choose among a face's endings and add atoms; a real contact with fewer to draw on could have another barrier", "a negative interface energy may mean that the two crystals gain by reacting, or may come from where a free chemical potential was put in its range. The barrier is that of the arrangements found, and another search could give a different one", "the search could add or remove atoms at the chemical potentials given, as if from a reservoir, and the interface energy includes what that gained; had the two crystals been their only source, with pure elements left over or the alloy's proportions shifted, the same cells would give 0.44 J/m², or less if those elements reacted in turn", "along (001) this ordered alloy is a stack of pure planes, and the search tried only three of each face's four endings, so which parent compound's layer meets the contact, and a surplus of up to a plane, may come from that limit or from only a slight preference"]}, "run_times": ["structure search with the learned potential PET-MAD (120 atoms): 815 s on 16 vCPUs (AMD EPYC).", "r²SCAN relaxation in our DFT code (120 atoms): 59 s on 16 vCPUs (AMD EPYC).", "r²SCAN single point in our DFT code (120 atoms): 245 s on 16 vCPUs (AMD EPYC)."]}